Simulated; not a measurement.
{"material": "amorphous Sn₅₀Ga₂₉In₂₁ oxide", "family": "amorphous oxide semiconductors", "design": {"base": "Sn", "second": "In", "second_percent": 21, "third": "Ga", "third_percent": 29, "fourth": null, "fourth_percent": 0}, "nominal_atomic_percent": {"Ga": 10.55, "In": 7.64, "O": 63.64, "Sn": 18.18}, "method": "One cell of this glass, which learned potentials quenched from the melt and DFT then relaxed. One cell's values scatter about the glass's. Springs kept the hot anions from pairing. So fast a quench leaves more disorder than a real glass has, and the composition may really crystallise or unmix. VASP then calculated the cells in r²SCAN+rVV10 at one k-point, without spin. A cell counts as relaxed if no force is over 0.15 eV/Å. A learned potential proposes how the ions follow a strain or a field, and directions in which it slides are pinned. That can leave one cell's modulus a fifth too high. The moduli are Voigt's averages, an upper bound. Neighbours are counted within 1.32 times the cation's usual distance to its three nearest anions, and their means are over the cations. The mean bond length averages each kind of bond's median. The formation energy is from the elements' crystals and molecules, whose runs had their own cutoff and k-meshes, with no correction. The electrons' responses are plain r²SCAN's. The spectrum is of independent electrons on a finer mesh, with the empty bands raised by HSE06's shift. Tauc's line is fitted where α is 30,000 to 200,000 per cm, and no gap is given where it ends well below the cells' lowest transitions. The index is at 633 nm, from ε∞ in a finite field, with that spectrum's dispersion.", "check_against_measurements": {"summary": "Against measurements on dense films and bulk glasses of oxides and oxynitrides, this method's mean error, and its root-mean-square error in a change, were: density 1% low and 5% (45 cases); Young's modulus 18% low and 21% (29 cases); index 1% high and 3% (34 cases); dielectric constant κ 3% low and 37% (76 cases); Tauc gap 13% low and 23% (31 cases, and 1 with no value). Over amorphous materials of all sorts, they were 1% high and 2% for 50 bond lengths, and 1% high and 13% for 53 coordination numbers. No formation energy or thermal conductivity was compared.", "properties": {"density": {"bar": "met", "least_change_taken_as_resolved": "12%"}, "Young's modulus": {"bar": "missed, with an error in a change of 21% (23% among films), against a bar of 11% and 64% for predicting no change", "least_change_taken_as_resolved": "26%"}, "refractive index": {"bar": "missed, with an error in a change of 4.1% among films, against a bar of 3.5% and 19% for predicting no change", "least_change_taken_as_resolved": "7%"}, "dielectric constant κ": {"bar": "missed, with an error in a change of 37% (45% among films), against a bar of 15% and 90% for predicting no change", "least_change_taken_as_resolved": "57%"}, "mean bond length": {"bar": "missed, with an error in a change of 2.7% among films, against a bar of 2% and 22% for predicting no change", "least_change_taken_as_resolved": "4%"}, "mean coordination number": {"bar": "missed, with an error in a change of 13% (15% among films), against a bar of 10% and 69% for predicting no change", "least_change_taken_as_resolved": "17%"}}}, "atoms_in_the_cell": {"Ga": 11, "In": 7, "O": 63, "Sn": 18}, "density_g_per_cm3": 6.086, "youngs_modulus_gpa": 116.393, "mean_coordination": 5.361, "mean_bond_length_angstrom": 2.036, "formation_energy_ev_per_atom": -1.814, "bulk_modulus_gpa": 104.999, "shear_modulus_gpa": 44.248, "failures": [], "structure_from_the_learned_potential": {"cubic_cell_side_angstrom": 10.911, "positions_angstrom": {"Ga": [[3.7, 4.783, 6.655], [9.634, 7.83, 10.644], [8.17, 2.103, 6.512], [9.157, 0.147, 8.976], [8.814, 0.429, 0.963], [5.902, 10.256, 1.343], [9.741, 3.395, 1.527], [8.781, 10.145, 6.011], [8.658, 9.075, 3.108], [4.605, 6.608, 8.688], [0.706, 9.89, 2.49]], "In": [[4.033, 3.856, 9.998], [0.408, 6.527, 1.875], [1.168, 0.78, 0.017], [10.509, 7.661, 5.199], [7.514, 8.43, 8.343], [5.816, 3.281, 4.785], [8.199, 5.44, 6.667]], "O": [[2.138, 1.697, 7.595], [9.862, 9.239, 9.499], [8.729, 7.416, 4.076], [4.357, 4.914, 4.12], [5.684, 1.036, 0.621], [2.785, 2.26, 10.862], [9.989, 2.895, 7.153], [7.896, 10.299, 7.671], [10.321, 9.531, 3.744], [8.414, 2.076, 1.773], [0.471, 2.622, 1.434], [2.347, 9.386, 3.765], [10.474, 10.697, 1.167], [4.562, 9.319, 0.405], [9.413, 0.924, 5.695], [5.818, 1.693, 3.398], [0.088, 6.576, 10.705], [7.802, 0.129, 10.304], [2.117, 5.267, 5.856], [4.476, 3.876, 1.411], [8.224, 4.623, 8.527], [3.715, 6.99, 2.368], [4.9, 0.145, 8.696], [1.899, 10.099, 9.677], [6.441, 1.372, 6.01], [0.458, 4.532, 8.508], [0.761, 7.335, 7.971], [10.159, 1.604, 10.095], [6.694, 3.25, 10.711], [5.055, 9.893, 2.94], [2.173, 10.84, 1.702], [5.278, 9.279, 5.748], [9.854, 8.813, 6.69], [6.821, 6.067, 1.159], [2.368, 4.98, 10.846], [1.745, 4.924, 2.665], [3.944, 0.465, 5.481], [5.477, 5.439, 9.792], [6.309, 6.759, 3.658], [0.879, 2.752, 5.219], [3.611, 7.463, 5.194], [9.218, 4.273, 10.857], [9.744, 4.965, 2.532], [10.724, 0.212, 7.997], [10.084, 5.662, 5.908], [0.912, 6.975, 3.884], [6.767, 4.23, 2.94], [7.693, 10.038, 1.81], [5.472, 8.258, 8.715], [9.268, 7.641, 1.591], [4.257, 3.159, 6.13], [3.207, 5.11, 8.397], [5.128, 5.964, 6.878], [7.647, 9.922, 4.548], [3.181, 7.413, 9.645], [1.189, 10.187, 6.061], [5.053, 2.663, 8.63], [7.612, 3.735, 5.729], [1.387, 8.368, 1.515], [2.93, 9.126, 7.531], [7.373, 7.299, 6.548], [8.037, 1.899, 8.419], [8.135, 7.081, 9.79]], "Sn": [[0.751, 9.318, 8.06], [8.139, 6.118, 2.714], [6.368, 1.433, 9.566], [9.734, 3.323, 9.116], [3.092, 9.492, 5.585], [2.667, 6.099, 4.051], [5.838, 10.898, 4.616], [2.225, 3.558, 1.351], [5.17, 5.589, 2.356], [3.264, 9.055, 2.004], [6.374, 2.622, 1.7], [0.466, 4.269, 6.432], [0.535, 1.181, 6.378], [7.395, 5.206, 10.268], [4.061, 1.476, 7.253], [3.818, 9.381, 9.341], [5.642, 7.359, 5.467], [1.553, 6.131, 9.361]]}}, "structure_relaxed_by_dft": {"cubic_cell_side_angstrom": 10.876, "positions_angstrom": {"Ga": [[3.7, 4.773, 6.621], [9.594, 7.827, 10.628], [8.148, 2.098, 6.481], [9.134, 0.176, 8.95], [8.777, 0.405, 0.974], [5.88, 10.212, 1.324], [9.715, 3.353, 1.537], [8.759, 10.107, 5.973], [8.621, 9.005, 3.111], [4.591, 6.583, 8.665], [0.701, 9.849, 2.512]], "In": [[4.02, 3.838, 9.953], [0.419, 6.475, 1.859], [1.158, 0.772, 0.029], [10.511, 7.638, 5.216], [7.481, 8.444, 8.324], [5.798, 3.287, 4.766], [8.162, 5.451, 6.62]], "O": [[2.14, 1.701, 7.551], [9.849, 9.239, 9.482], [8.714, 7.345, 4.112], [4.362, 4.916, 4.102], [5.65, 1.036, 0.612], [2.795, 2.239, 10.811], [9.965, 2.879, 7.126], [7.868, 10.306, 7.637], [10.272, 9.497, 3.774], [8.37, 2.052, 1.785], [0.489, 2.587, 1.437], [2.324, 9.328, 3.751], [10.439, 10.635, 1.174], [4.542, 9.282, 0.388], [9.386, 0.927, 5.64], [5.775, 1.692, 3.382], [0.07, 6.552, 10.662], [7.759, 0.107, 10.273], [2.11, 5.252, 5.829], [4.477, 3.854, 1.424], [8.211, 4.636, 8.486], [3.694, 6.971, 2.342], [4.876, 0.148, 8.668], [1.885, 10.069, 9.657], [6.396, 1.369, 6.001], [0.475, 4.503, 8.489], [0.783, 7.309, 7.922], [10.119, 1.605, 10.082], [6.682, 3.238, 10.67], [5.021, 9.856, 2.926], [2.18, 10.823, 1.709], [5.248, 9.268, 5.743], [9.813, 8.779, 6.704], [6.821, 6.051, 1.156], [2.341, 4.949, 10.832], [1.753, 4.872, 2.677], [3.902, 0.468, 5.432], [5.453, 5.425, 9.789], [6.289, 6.781, 3.631], [0.894, 2.742, 5.175], [3.6, 7.439, 5.188], [9.186, 4.254, 10.835], [9.729, 4.929, 2.534], [10.703, 0.239, 7.966], [10.065, 5.639, 5.898], [0.902, 6.939, 3.861], [6.77, 4.225, 2.936], [7.659, 9.976, 1.807], [5.443, 8.245, 8.666], [9.228, 7.617, 1.615], [4.22, 3.14, 6.076], [3.198, 5.094, 8.367], [5.146, 5.932, 6.846], [7.597, 9.871, 4.53], [3.162, 7.389, 9.634], [1.166, 10.141, 6.017], [5.055, 2.668, 8.573], [7.598, 3.73, 5.69], [1.368, 8.335, 1.5], [2.907, 9.115, 7.507], [7.355, 7.319, 6.533], [8.016, 1.915, 8.398], [8.087, 7.089, 9.773]], "Sn": [[0.731, 9.293, 8.046], [8.122, 6.072, 2.73], [6.345, 1.431, 9.529], [9.705, 3.324, 9.087], [3.074, 9.46, 5.564], [2.662, 6.082, 4.033], [5.802, 10.868, 4.59], [2.246, 3.517, 1.361], [5.163, 5.594, 2.334], [3.243, 9.033, 1.985], [6.339, 2.62, 1.692], [0.473, 4.243, 6.408], [0.542, 1.175, 6.335], [7.379, 5.199, 10.23], [4.064, 1.468, 7.207], [3.795, 9.353, 9.308], [5.634, 7.356, 5.452], [1.546, 6.109, 9.335]]}}, "run_times": ["melt and quench on the learned potential PET-MAD-S 1.6 (with VASP's single points, to correct its pressure), 6 runs (99 atoms): 2,284 to 4,109 s each on 16 vCPUs (AMD EPYC, Intel Xeon).", "r²SCAN+rVV10 relaxation in VASP, 6 runs (99 atoms): 671 to 8,209 s each on 16 vCPUs (AMD EPYC, Intel Xeon).", "r²SCAN response to a field in VASP, 4 runs (99 atoms): 2,263 to 2,978 s each on 16 vCPUs (AMD EPYC).", "r²SCAN+rVV10 force constants in VASP, 4 runs (99 atoms): 1,574 to 2,158 s each on 16 vCPUs (AMD EPYC).", "r²SCAN+rVV10 elastic constants in VASP, 6 runs (99 atoms): 2,178 to 3,609 s each on 16 vCPUs (AMD EPYC, Intel Xeon).", "HSE06 levels in VASP, 4 runs (99 atoms): 244 to 431 s each on 16 vCPUs (AMD EPYC).", "r²SCAN optical spectrum in VASP, 4 runs (99 atoms): 1,355 to 2,693 s each on 16 vCPUs (AMD EPYC, Intel Xeon)."]}